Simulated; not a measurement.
{"property": "capture of carriers at a defect's level", "host": "zinc-blende GaAs", "formula": "GaAs", "space_group": "F-43m", "defect": "Ga on a site of As next to O on a site of As", "symbol": "Ga_As–O_As", "level": "(0/-1)", "series": ["Capture at the levels of Ga_As–O_As in zinc-blende GaAs", "Capture at the (0/-1) level of Ga_As in zinc-blende GaAs, alone and with a neighbouring defect", "Capture at the (0/-1) level of O_As in zinc-blende GaAs, alone and with a neighbouring defect"], "method": "Every value is calculated by DFT, and not measured, in our plane-wave PAW DFT code. Each is under its method's name: the screened hybrid HSE06; DD-r²SCAN, which is r²SCAN with a share of 1/ε∞ = 0.086 of unscreened exact exchange; the middle-range hybrid HISS; or plain r²SCAN, whose gap is too narrow. The cell has 216 sites, on r²SCAN's lattice, with one mean-value k-point and smooth cutoffs centred on 510 eV (HSE06 and HISS) and 540 eV (DD-r²SCAN and r²SCAN). The defect's runs and the band edges take large frozen cores for As. Each charge's start came from a search of many sites, shapes and spins in r²SCAN and HSE06, on an earlier build. HSE06 relaxed those starts. To find two states that a downhill path joins, one charge's structure is then given the other charge and relaxed. Each method relaxed both states at those spins, and followed each along the line through the minima, with closed shells kept unpolarised. Lower electronic states were searched for at both minima's structures, and not at the other points. The points take a looser SCF tolerance than the default, which moved a test's energy by under 0.2 meV. Where the carrier leaves its orbital on the defect, the difference of the two curves is extended as a straight line. Levels have Kumagai and Oba's correction (Phys. Rev. B 89, 195205), and count from that method's own band edges. The ions beyond the cell are added, as a second vibration that a point charge displaces, to the relaxation energies, Huang–Rhys factors, light, barriers and cross-sections. Cross-sections follow Alkauskas, Yan and Van de Walle (Phys. Rev. B 90, 075202), on each method's anharmonic curves. All take HSE06's electron–phonon coupling with the bands within 26 meV of the edge, uncorrected for the cell's charge, and a point charge's Sommerfeld factor at HSE06's harmonic mean mass. That analysis is by our own code. There is no spin–orbit coupling, dispersion term, vibrational entropy or narrowing of the gap by vibrations.", "lab_check": {"result": "This kind missed most of the marks that were set before it was compared with measurements. Only its levels passed. The figures are HSE06's, mostly for Si, Ge and GaN, and no gate oxide or silicon nitride was checked.", "levels": "Passed in HSE06 and DD-r²SCAN, and missed in the other two. 55 of 57 were found, and missed by 0.13 eV on average (10% of the gap), and by up to 0.67. DD-r²SCAN's missed by 0.13, HISS's by 0.18 and r²SCAN's by 0.28. Differences within a host missed by 0.14 eV, which is 90% of their mean size, though those over 0.2 eV had the right sign in 93% of pairs. The only three in oxides (Ga₂O₃ and ZnO) were all about 0.4 eV too shallow (34 to 71% of their depth). HSE06's gaps of GaN and AlN are 8% too narrow, and the other hybrids' 5 to 16% too wide. Oxides' gaps may be further off.", "relaxation_energies": "Missed. 20 were too large by 0.17 eV on average (53% of the measured mean), as an offset and not a factor, and the other hybrids' were larger still. In GaN about 0.07 eV of that comes from how the measured ones are defined. Changes within a host were good to 28%, and those over 0.1 eV had the right sign in 96% of pairs. Ten phonon energies were 37% too low, largely as they leave out the ions beyond the cell.", "light": "Missed. All 16 energies were too low, by 0.45 eV on average (17%; DD-r²SCAN's missed by 12% and HISS's by 11%) and by up to 1.3 in ZnO, though changes over 0.2 eV within a host all had the right sign. Ten widths in GaN were within 11% on average, but their order was unreliable.", "cross_sections": "Missed badly. 30 of 44 got a value. The 16 that release under three times their relaxation energy were off by a median factor of 10, and by up to 10⁵. The other 14 were off by a median factor of about 6,000, and by up to 10¹⁰ or more, nearly all too low, as were all 7 at attractive centres.", "barriers": "Missed. The cross-sections' own had a value for only 11, which missed by 0.02 eV on average, or as much as their size. Of the 16 classical barriers on the curves, 8 were under 0.1 eV, and the rest were 0.12 to 2.3 eV. So a high barrier or a small cross-section here doesn't show that the real capture is slow."}, "known_error": "A random sample, of 69 levels of 25 defects, was repeated in HSE06 in a cell about twice as large, at one k-point. In gaps over 2 eV the levels moved by 0.3% of the gap on average, the relaxation energies by 1.5% of their mean and the barriers by 5% of theirs. In narrower gaps those were 1.3%, 7% and 27%, the last mostly in a few cases. Cross-sections typically moved under twofold, but at worst by over 10⁵ (in Ge). By the later, fuller set of those repeats, about one in nine distances between the minima, and one in seven Huang–Rhys factors, moved by 10% or more. Searching 26 crossings in all coordinates changed their barriers by about 20% of their mean, and lowered 5 by over 0.1 eV. In a small cell, VASP's HSE06 repeated 172 sums of the two relaxation energies to 0.3% of their mean in the wider gaps, and to 0.5% in the narrower. In one more it ended in another electronic state, and was 55% higher. A barrier that rests on an extended curve is rough. Searching 61 defects again, with three times the random moves, found a lower state at 7 of their 183 stable charges (4%).", "definitions": "Q is the mass-weighted distance along the straight line from the higher charge's minimum (x = 0) to the lower's (x = 1). A charge's relaxation energy is its energy at the other's structure above its own minimum. Its phonon energy is from the cell's curvature along Q about that minimum, and its Huang–Rhys factor counts the phonons in its relaxation. A barrier on the curves is the least classical energy at which the two states meet, with the carrier at its band's edge. Tunnelling or a crossing off the line can make a real activation energy far lower, and a repulsive centre's field adds to it. Marcus's is (released − λ)²/4λ, for the mean relaxation energy λ, where the two are within twofold. A capture is inverted if it releases more than the final charge's relaxation energy. Light's energies are vertical ones, between the level and that band's edge. They're given where they lie in the gap and both charges keep the carrier on the defect, and don't show that it glows. A width is at half height, for a Gaussian. It takes one vibration along the line for all those in the cell, and so is narrower than they would give wherever soft and stiff ones both take part. A cross-section is for direct capture by many phonons alone, into one final structure, and is the coefficient over √(3kT/m), with the density-of-states mass. It leaves out capture through excited or hydrogen-like states, other vibrations, Auger capture and light, so a real one can be far larger. The carrier is taken to be in its band, though many oxides trap holes by themselves. A host's atom between the sites, with an empty site beside it, has sometimes just swung aside by about 1 Å, with its bonds whole. A small v is a vacancy.", "notes_with_values_in_HSE06_unless_they_name_another_method": ["Some of these results are doubtful; see the notes after them."], "band_gap_eV": {"HSE06": 1.35, "DD-r²SCAN": 1.35, "HISS": 1.72, "r²SCAN": 0.96}, "level_above_valence_band_eV": {"HSE06": 0.5, "DD-r²SCAN": 0.5, "HISS": 0.61, "r²SCAN": 0.34}, "distance_between_the_minima_u½Å": {"HSE06": 2.64, "DD-r²SCAN": 2.44, "HISS": 2.58, "r²SCAN": 2.28}, "longest_move_of_an_atom_Å": {"HSE06": 0.13, "DD-r²SCAN": 0.12, "HISS": 0.13, "r²SCAN": 0.11}, "part_of_each_relaxation_energy_from_ions_beyond_the_cell_eV": 0.01, "states": [{"charge": 0, "net_spin_μB": 1, "structure_in_HSE06": "One Ga lies on a 4-fold site of As, with 4 Ga at 2.36 to 2.45 Å. One O lies 0.53 Å from a 4-fold site of As, with 3 Ga at 2.00 to 2.01 Å. Those two atoms are 4.47 Å apart.", "relaxation_energy_eV": {"HSE06": 0.19, "DD-r²SCAN": 0.17, "HISS": 0.23, "r²SCAN": 0.14}, "phonon_energy_meV": {"HSE06": 15, "DD-r²SCAN": 15, "HISS": 16, "r²SCAN": 14}, "Huang_Rhys_factor": {"HSE06": 12.0, "DD-r²SCAN": 11.0, "HISS": 13.0, "r²SCAN": 8.9}}, {"charge": -1, "net_spin_μB": 0, "structure_in_HSE06": "One Ga lies on a 4-fold site of As, with 4 Ga at 2.35 to 2.42 Å. One O lies 0.54 Å from a 4-fold site of As, with 3 Ga at 2.00 to 2.01 Å. Those two atoms are 4.47 Å apart.", "relaxation_energy_eV": {"HSE06": 0.22, "DD-r²SCAN": 0.21, "HISS": 0.26, "r²SCAN": 0.17}, "phonon_energy_meV": {"HSE06": 16, "DD-r²SCAN": 17, "HISS": 18, "r²SCAN": 16}, "Huang_Rhys_factor": {"HSE06": 13.0, "DD-r²SCAN": 12.0, "HISS": 14.0, "r²SCAN": 10.0}}], "electron_capture": {"reaction": "Ga_As–O_As(0) + e⁻ → Ga_As–O_As(-1)", "centre": "neutral", "energy_released_eV": {"HSE06": 0.85, "DD-r²SCAN": 0.84, "HISS": 1.11, "r²SCAN": 0.62}, "barrier_rests_on_an_extended_curve_in": "HISS", "barrier_on_the_curves_eV": {"HSE06": 0.38, "DD-r²SCAN": 0.41, "HISS": 0.65, "r²SCAN": 0.22}, "Marcus's_barrier_eV": {"HSE06": 0.5, "DD-r²SCAN": 0.56, "HISS": 0.78, "r²SCAN": 0.35}, "emitted_light_eV": {"HSE06": 0.63, "DD-r²SCAN": 0.64, "HISS": 0.85, "r²SCAN": 0.44}, "its_width_at_0_K_eV": {"HSE06": 0.15, "DD-r²SCAN": 0.15, "HISS": 0.16, "r²SCAN": 0.13}, "absorbed_light_that_frees_the_carrier_eV": {"HSE06": 1.04, "DD-r²SCAN": 1.01, "HISS": 1.33, "r²SCAN": 0.75}, "doubts_on_the_cross_section": "In HSE06 the capture releases over three times its relaxation energy, where one vibration gives far too little, and other routes usually take over. The coupling along the line is very weak, as it is where symmetry forbids it, so other vibrations, or a band just past the edge, may carry the capture.", "direct_multiphonon_cross_section_at_300_K_cm²": {"HSE06": "under 1e-24", "DD-r²SCAN": "under 1e-24", "HISS": "under 1e-24", "r²SCAN": "under 1e-24"}, "in_HSE06": {"coupling_eV_per_u½Å": 0.0, "coupling_taken_at": "Ga_As–O_As(-1)", "Sommerfeld_factor_at_300_K": 1.0}}, "hole_capture": {"reaction": "Ga_As–O_As(-1) + h⁺ → Ga_As–O_As(0)", "centre": "attractive", "energy_released_eV": {"HSE06": 0.5, "DD-r²SCAN": 0.5, "HISS": 0.61, "r²SCAN": 0.34}, "barrier_rests_on_an_extended_curve_in": "HSE06, DD-r²SCAN, HISS and r²SCAN", "barrier_on_the_curves_eV": {"HSE06": 0.16, "DD-r²SCAN": 0.21, "HISS": 0.2, "r²SCAN": 0.1}, "Marcus's_barrier_eV": {"HSE06": 0.1, "DD-r²SCAN": 0.13, "HISS": 0.14, "r²SCAN": 0.05}, "emitted_light_eV": {"HSE06": 0.31, "DD-r²SCAN": 0.33, "HISS": 0.39, "r²SCAN": 0.2}, "its_width_at_0_K_eV": {"HSE06": 0.12, "DD-r²SCAN": 0.12, "HISS": 0.14, "r²SCAN": 0.1}, "absorbed_light_that_frees_the_carrier_eV": {"HSE06": 0.72, "DD-r²SCAN": 0.71, "HISS": 0.87, "r²SCAN": 0.51}, "doubts_on_the_cross_section": "An attractive centre often captures much faster through its hydrogen-like states.", "direct_multiphonon_cross_section_at_300_K_cm²": {"HSE06": 2.7e-15, "DD-r²SCAN": 7e-16, "HISS": 7.1e-16, "r²SCAN": 1.7e-14}, "its_range_among_the_hybrids_in_decades": 0.6, "in_HSE06": {"coupling_eV_per_u½Å": 0.022, "coupling_taken_at": "Ga_As–O_As(0)", "Sommerfeld_factor_at_300_K": 4.5, "coefficient_at_300_K_cm³_per_s": 4.1e-08, "cross_section_cm²": {"150 K": 3.1e-16, "450 K": 7.5e-15}, "its_activation_energy_near_300_K_eV": 0.08}}, "agreement_between_methods": {"the_level_lies": {"in the gap's lower half": "HSE06, DD-r²SCAN, HISS and r²SCAN"}, "the_lower_barrier_on_the_curves_is": {"the hole's": "HSE06, DD-r²SCAN, HISS and r²SCAN"}, "the_electron's_capture_is": {"inverted": "HSE06, DD-r²SCAN, HISS and r²SCAN"}, "the_hole's_capture_is": {"inverted": "HSE06, DD-r²SCAN, HISS and r²SCAN"}, "range_of_λ_among_the_hybrids_as_percent_of_its_mean": 24}, "atoms_in_HSE06": {"orbital_that_takes_the_carrier": "By Löwdin's projections at x = 0.5 and one k-point, which can make like atoms differ, it has 22% on Ga1 (mostly p), 12% on Ga8 (mostly p), 12% on Ga7 (mostly p), 6% on As3 (mostly p) and 6% on As4 (mostly p), and 14% on the half of the atoms that is furthest from the defect.", "bonds_and_near_distances_that_change_most_Å_from_0_to_-1": ["Ga8–Ga1 2.455 → 2.357", "Ga7–Ga1 2.455 → 2.357", "As4–Ga10 2.467 → 2.429", "As3–Ga9 2.467 → 2.429", "As1–Ga8 2.445 → 2.479", "As2–Ga7 2.445 → 2.479"], "columns": "atom | place at x = 0, in Å from the defect's middle | move to x = 1, in Å | moments at x = 0 and 1, in μB | Bader charges likewise", "nearest_atoms": ["Ga1 | -1.58 -0.13 -1.58 | 0.00 0.07 0.00 | 0.22 0.00 | -0.05 -0.05", "O1 | 1.58 0.13 1.58 | 0.00 0.01 0.00 | 0.00 0.00 | -1.31 -1.31", "Ga2 | 2.57 -1.31 2.57 | -0.01 0.01 -0.01 | 0.00 0.00 | 1.07 1.08", "Ga3 | 2.56 1.12 0.14 | -0.01 0.02 -0.02 | 0.00 0.00 | 1.07 1.06", "Ga4 | 0.14 1.12 2.56 | -0.02 0.02 -0.01 | 0.00 0.00 | 1.07 1.06", "Ga5 | -0.38 -1.77 -0.38 | -0.03 0.05 -0.03 | 0.01 0.00 | 0.47 0.46", "Ga6 | -2.93 -1.62 -2.93 | 0.04 0.01 0.04 | 0.01 0.00 | 0.55 0.54", "Ga7 | -0.16 1.34 -2.94 | 0.01 -0.13 -0.02 | 0.13 0.00 | 0.60 0.55", "Ga8 | -2.94 1.34 -0.16 | -0.02 -0.13 0.01 | 0.13 0.00 | 0.60 0.55", "As1 | -1.45 2.61 1.30 | -0.04 -0.02 -0.01 | 0.02 0.00 | -0.81 -0.81", "As2 | 1.30 2.61 -1.45 | -0.01 -0.02 -0.04 | 0.02 0.00 | -0.81 -0.81", "As3 | 1.23 -0.17 -4.36 | 0.06 0.01 -0.06 | 0.07 0.00 | -0.79 -0.82", "As4 | -4.36 -0.17 1.23 | -0.06 0.01 0.06 | 0.07 0.00 | -0.79 -0.82", "Ga9 | 2.67 1.23 -5.79 | 0.03 0.00 -0.03 | 0.02 0.00 | 0.81 0.81", "Ga10 | -5.79 1.23 2.67 | -0.03 0.00 0.03 | 0.02 0.00 | 0.81 0.81"]}, "curves_in_HSE06": {"columns": "x | Q in u½Å | the cell's energy in eV above its own minimum, of Ga_As–O_As(0) | of Ga_As–O_As(-1). Brackets mark a point that the curve leaves out, as one charge's electrons are changing their state there or before it, and a dash one that wasn't obtained.", "points": ["-3.90 | -10.30 | 2.410 | –", "-2.80 | -7.38 | 1.381 | (2.640)", "-1.81 | -4.77 | 0.594 | 1.557", "-0.88 | -2.32 | 0.142 | 0.720", "0.00 | 0.00 | 0.000 | 0.208", "0.25 | 0.66 | 0.011 | 0.117", "0.50 | 1.32 | 0.045 | 0.052", "0.75 | 1.98 | 0.100 | 0.013", "1.00 | 2.64 | 0.175 | 0.000", "1.81 | 4.78 | (0.457) | 0.140", "2.68 | 7.08 | – | 0.594", "3.60 | 9.51 | – | 1.383", "4.62 | 12.20 | – | 2.567"]}, "repeats": {"HSE06_in_64_sites_at_one_k_point": {"level_above_valence_band_eV": 0.6, "distance_u½Å": 2.33, "relaxation_energies_eV": [0.2, 0.23], "barriers_eV": {"electron": 0.26}, "sum_of_that_cell's_own_two_relaxation_energies_at_those_structures_eV": {"HSE06 in our DFT code": 0.377, "HSE06 in VASP 6.6.1, at 600 eV": 0.377, "the RPA on HSE06's orbitals, in our DFT code, for which one k-point is rough, above all in a narrow gap": "no result"}}, "HSE06_in_440_sites_at_one_k_point": {"level_above_valence_band_eV": 0.45, "distance_u½Å": 2.79, "relaxation_energies_eV": [0.21, 0.24], "barriers_eV": {"electron": 0.43, "hole": 0.09}, "cross_sections_at_300_K_cm²": {"electron": 2.1e-22, "hole": 8.3e-15}}, "electron's_barrier_in_HSE06_by_a_search_in_all_coordinates_eV": "0.26, by extrapolation"}, "host_crystal": {"primitive_cell_Å": ["2.8340 -2.8341 0.0000", "-2.8340 0.0000 -2.8340", "2.8340 2.8341 0.0000"], "supercell_matrix": [[3, 6, 3], [3, 0, 3], [3, 0, -3]], "nearest_image_Å": 17, "means_over_directions_in_r²SCAN": {"optical_permittivity": 11.67, "static_permittivity": 13.6, "mean_longitudinal_optical_phonon_meV": 36}, "masses_of_one_band_and_valley_in_HSE06": {"electron": {"density_of_states": 0.061, "harmonic_mean": 0.061}, "hole": {"density_of_states": 0.58, "harmonic_mean": 0.13}}}, "notes_on_the_results": {"notes_with_values_in_HSE06_unless_they_name_another_method": ["When the lowest Ga_As–O_As(0) was given an electron, it relaxed to a state 0.13 eV above the lowest Ga_As–O_As(-1).", "In this host bonds that should be equal can come out slightly unequal. "]}, "run_times": ["HSE06 relaxation and search for lower electronic states in our DFT code, 4 runs (216 atoms): 43 to 84 s each on one H100.", "HSE06 in our DFT code: both charges' relaxations, the points of both curves, and the searches for lower electronic states, 3 runs (64 to 440 atoms): 122 to 2,197 s each on one H100.", "HSE06 relaxation of the perfect supercell, and band edges in the primitive cell, in our DFT code, 3 runs (64 to 440 atoms): 10 to 42 s each on one H100.", "HSE06 electron–phonon couplings with the band edges in our DFT code, 2 runs (216 to 440 atoms): 489 to 1,346 s each on one H100.", "DD-r²SCAN in our DFT code: both charges' relaxations, the points of both curves, and the searches for lower electronic states (216 atoms): 581 s on one H100.", "DD-r²SCAN relaxation of the perfect supercell, and band edges in the primitive cell, in our DFT code (216 atoms): 33 s on one H100.", "HISS in our DFT code: both charges' relaxations, the points of both curves, and the searches for lower electronic states (216 atoms): 562 s on one H100.", "HISS relaxation of the perfect supercell, and band edges in the primitive cell, in our DFT code (216 atoms): 32 s on one H100.", "r²SCAN in our DFT code: both charges' relaxations, the points of both curves, and the searches for lower electronic states (216 atoms): 3,155 s on 32 vCPUs (AMD EPYC 9755).", "r²SCAN relaxation of the perfect supercell, and band edges in the primitive cell, in our DFT code (216 atoms): 182 s on 32 vCPUs (Intel Xeon).", "HSE06 search for the two states' crossing in all coordinates, in our DFT code, 2 runs (216 atoms): 1,948 to 2,966 s each on one H100."]}